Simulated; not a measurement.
{"conductor": "Al (fcc)", "boundary": "Σ9 (221)[1-10] symmetric tilt boundary", "disorientation_deg": 38.9, "series": ["The resistance of grain boundaries in Al (fcc): symmetric tilt about [1-10]", "The resistance of grain boundaries in Al (fcc): the misorientation of the (114) twin, on other planes through [1-10]", "The resistance of the Σ9 (221)[1-10] symmetric tilt boundary in cubic conductors"], "method": "Landauer transmission at zero bias between two semi-infinite perfect crystals, from plane-wave PAW DFT in our DFT code, in r²SCAN, PBEsol and LAK (the meta-GGA of Lebeda, Aschebrock and Kümmel), all on one structure. The junction's potential comes from a slab of 76 atoms, with about 15 Å or more of each crystal, k-points that span 38 Å or more, a Gaussian smearing of 0.1 eV and no search for lower electronic states. The program then solved that slab again with Fermi–Dirac occupations at 300 K, on k-points that it chose for an error of 1% in the resistance (100 inequivalent ones in r²SCAN, where the table of runs counts the first run's). Each crystal's potential comes from a bulk run of its own. The plane waves fade out smoothly around 300 eV in r²SCAN, 300 eV in PBEsol and 570 eV in LAK. The conductance per area, G, is averaged over the electrons' energies at 300 K, with the atoms at rest, and is summed over 842 inequivalent k-points in r²SCAN, which the program refined. With G₁ and G₂ the perfect crystals' ballistic conductances, the specific resistance is 1/G − (1/G₁ + 1/G₂)/2, a formula that takes the arriving electrons' directions to be randomised. 1 fΩ m² is 10⁻¹⁵ Ω m².", "structure_found_by": "The clean boundary is flat, ordered and at 0 K. 1,382 trials on interatomic potentials, ranked by the learned potential PET-MAD, proposed its forms. r²SCAN relaxed the best in a periodic bicrystal, whose boundaries are about 14 Å apart, and this is the lowest that ended soundly, or the simplest that ties with it. It was then set between two perfect crystals at r²SCAN's lattice, which were held at the offset of that bicrystal's grains, and r²SCAN relaxed the 20 Å between them again, in a slab with about 7 Å or more of each.", "tests": "On 15 ordered grain boundaries in 11 conductors, 25 Å of each crystal in the slab changed the resistance by at most 0.5%. Relaxing a region about 10 Å thicker around each of those boundaries changed its resistance by at most 2%. As a second code, SIESTA with TBtrans repeated 200 of our smaller ordered boundaries in PBEsol, on the same structures and by the same formula. Of those, 95 had a guest, and 183 were drawn at random. It gave no result on 2 more. Our DFT code's whole resistance differed from SIESTA's by a median 1.3%, and by at most 20%.", "lab_check": "This method missed its lab check. As a share of what measured polycrystals show for each boundary crossed, which is itself uncertain by up to twofold, the median resistance of clean coincidence boundaries was about 90% in Al, 20% in Cu and 20% in Ni. Against less certain measurements it was about 50% in Au and 80% in Mo. Aluminium's coherent twin resisted 9 times as much as in its one measurement, in each of two programs. Earlier studies by this method missed too, as real boundaries in bulk metals resisted more than the calculated ones.", "results": {"r²SCAN": {"specific_resistance_fOhm_m2": 0.388, "conductance_per_fOhm_m2": 0.9005, "perfect_crystal's_ballistic_conductance_per_fOhm_m2": 1.38, "percent_of_channels_reflected": 35.0, "program's_estimate_of_the_k_sum's_error_in_the_conductance_percent": 0.6}, "PBEsol": {"specific_resistance_fOhm_m2": 0.347, "conductance_per_fOhm_m2": 0.9697, "perfect_crystal's_ballistic_conductance_per_fOhm_m2": 1.46, "percent_of_channels_reflected": 33.7, "program's_estimate_of_the_k_sum's_error_in_the_conductance_percent": 0.6}, "LAK": {"specific_resistance_fOhm_m2": 0.395, "conductance_per_fOhm_m2": 0.8822, "perfect_crystal's_ballistic_conductance_per_fOhm_m2": 1.35, "percent_of_channels_reflected": 34.9, "program's_estimate_of_the_k_sum's_error_in_the_conductance_percent": 0.6}}, "range_across_methods_as_percent_of_their_mean": 12.7, "resistivity_that_one_such_boundary_across_a_line_every_10_nm_would_add_uOhm_cm": {"r²SCAN": 3.88, "PBEsol": 3.47, "LAK": 3.95}, "copper_calculated_likewise": {"boundary": "Σ9 (221)[1-10] symmetric tilt boundary", "specific_resistance_fOhm_m2": {"r²SCAN": 0.248, "PBEsol": 0.245, "LAK": 0.253}, "this_boundary's_over_that": {"r²SCAN": 1.6, "PBEsol": 1.4, "LAK": 1.6}}, "the_boundary": {"about": "In r²SCAN, for the clean boundary in the periodic bicrystal. A bond joins atoms within 3.41 Å. An atom is disturbed if its neighbours lie, as a root mean square, over a tenth of the shortest bond from their places in either grain.", "lattice_constants_A": [3.995, 3.995, 3.995], "energy_J_m2": 0.585, "excess_volume_A3_per_A2": 0.42, "repeat's_area_A2": 23.9, "the_boundary's_plane_is": "a glide plane", "disturbed_atoms_per_nm2": 33.4, "net_bonds_missing_per_nm2": 25.1, "shortest_distances_A": {"bicrystal": {"Al–Al": 2.68}, "bulk": {"Al–Al": 2.82}}}, "its_electrons": {"method": "r²SCAN", "percent_reflected_at_0.15_eV_below_the_Fermi_level_at_it_and_0.15_eV_above": [34, 35, 35]}, "structure": {"repeat_in_the_plane_A": [[2.8246, 0.0, 0.0], [0.0, 8.4739, 0.0]], "lower_crystal": {"fills_the_heights_below_A": 3.538, "vectors_A": [[-2.8246, 0.0, 0.0], [0.0, -8.4739, 0.0], [1.4123, 2.3539, 0.6658]], "atoms_A": [["Al", 0.0, 0.942, 6.534]]}, "atoms_between_A": [["Al", 0.0, -0.004, 3.882], ["Al", 1.412, 2.348, 4.534], ["Al", 0.0, 4.698, 5.193], ["Al", 1.412, 7.054, 5.868], ["Al", 0.0, 0.945, 6.527], ["Al", 1.412, 3.295, 7.193], ["Al", 0.0, 5.642, 7.858], ["Al", 1.412, 8.021, 8.52], ["Al", 0.0, 1.895, 9.201], ["Al", 1.412, 4.223, 9.884], ["Al", 0.0, 6.6, 10.472], ["Al", 1.412, 0.491, 11.217], ["Al", 0.0, 2.796, 11.943], ["Al", 1.412, 5.222, 12.491], ["Al", 0.0, 7.506, 13.13], ["Al", 1.412, 3.269, 14.336], ["Al", 0.0, 0.985, 14.975], ["Al", 1.412, 7.033, 15.523], ["Al", 0.0, 4.728, 16.249], ["Al", 1.412, 2.363, 16.993], ["Al", 0.0, 8.46, 17.582], ["Al", 1.412, 6.131, 18.265], ["Al", 0.0, 3.784, 18.946], ["Al", 1.412, 1.405, 19.607], ["Al", 0.0, 7.532, 20.273], ["Al", 1.412, 5.182, 20.939], ["Al", 0.0, 2.817, 21.597], ["Al", 1.412, 0.461, 22.272], ["Al", 0.0, 6.585, 22.932], ["Al", 1.412, 4.233, 23.583]], "upper_crystal": {"fills_the_heights_above_A": 23.928, "vectors_A": [[2.8246, 0.0, 0.0], [0.0, 8.4739, 0.0], [-1.4123, -2.3539, 0.6658]], "atoms_A": [["Al", 0.0, 7.532, 20.266]]}}, "run_times": ["r²SCAN relaxation between two leads, in our DFT code (52 atoms): 6 s on one H200.", "r²SCAN transmission in our DFT code (76 atoms): 40 s on one H200.", "PBEsol transmission in our DFT code (76 atoms): 34 s on one H200.", "LAK transmission in our DFT code (76 atoms): 64 s on one H200."]}